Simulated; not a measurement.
{"formula": "MgAu11", "space_group": "Cmmm", "property": "electric field gradients and quadrupole couplings", "method": {"name": "r²SCAN", "program": "dft", "known_error": "In our tests on 74 crystals, 83 quadrupole couplings of various elements lay typically 10% from the measured ones, and within 25% four times in five, though small ones can be far off."}, "notes": ["Spin–orbit coupling is left out, which can move the gradients at and beside Au. In our tests it moved some heavy elements' by next to nothing, and Bi's in Bi₂Se₃ by over half."], "caution": "Some of these results are doubtful; see the notes after them.", "values": {"sites": null}, "structure": {"cell": {"a": 4.064, "b": 12.45, "c": 8.277}, "sites": [["Mg", "2a", 0, 0, 0], ["Au", "2d", 0, 0, 0.5], ["Au", "4i", 0, 0.3369, 0], ["Au", "4j", 0, 0.3342, 0.5], ["Au", "4l", 0, 0.5, 0.2445], ["Au", "8n", 0, 0.1658, 0.248]], "relaxed_in": "r²SCAN", "starting_structure": "a guess, made by putting other elements into another crystal's structure, and relaxing or resizing it with learned potentials"}, "ground_state": {"method": "r²SCAN", "program": "dft", "energy_above_hull_meV_per_atom": 3, "magnetic_order": "none"}, "notes_on_the_results": {"notes": ["The gradients are for atoms at rest. Vzz is the tensor's principal value of largest size, in 10²¹ V/m², and η its asymmetry. C_Q is the size of eQVzz/h, for ¹⁹⁷Au, which has spin 3/2 and Q = +547 mb (Stone, IAEA, INDC(NDS)-0833, 2021). A site's number counts its element's sites in the structure's order. None is given as a value, since a gradient at Au didn't settle.", "At Au1, Vzz = ±2.61 and η = 0.97, so ¹⁹⁷Au has C_Q = 34.5 MHz and its NQR line at 19.8 MHz. A coarser mesh of k-points changes it by 17%.", "At Au2, Vzz = −8.43 along c and η = 0.21, so ¹⁹⁷Au has C_Q = 111 MHz and its NQR line at 56.1 MHz.", "The gradient at Au3 didn't settle, since its Vzz of about −1.24 changes by 0.51 on a coarser mesh of k-points.", "At Au4, Vzz = −7.33 along b and η = 0.15, so ¹⁹⁷Au has C_Q = 97.0 MHz and its NQR line at 48.7 MHz.", "At Au5, Vzz = +4.42 along its bonds to Au and Mg and η = 0.38, so ¹⁹⁷Au has C_Q = 58.5 MHz and its NQR line at 29.9 MHz.", "By Löwdin's projections, Au2's d orbitals hold 9.79 electrons, and dxy + dx²−y² − (dxz + dyz)/2 − dz² is +0.01, with z along the axis of Vzz; Au4's d orbitals hold 9.78 electrons, and dxy + dx²−y² − (dxz + dyz)/2 − dz² is +0.01, with z along the axis of Vzz; Au5's d orbitals hold 9.78 electrons, and dxy + dx²−y² − (dxz + dyz)/2 − dz² is 0.00, with z along the axis of Vzz. These counts move charge from anions to cations, so they compare only between sites with like neighbours, and to about 0.03 electron. A positive imbalance makes Vzz more positive, but uneven p orbitals, which aren't counted, often outweigh it.", "Vzz at other sites: Mg −0.19.", "At another element's site that isn't called unsure, a coarser mesh of k-points may change the gradient by up to a quarter, or by 0.04 × 10²¹ V/m² where it is small."]}, "run_times": {"this_property": ["r²SCAN single point with electric field gradients (12 atoms, 960 k-points, 800 eV cutoff): 46 s on 16 vCPUs (AMD EPYC).", "r²SCAN single point with electric field gradients (12 atoms, 384 k-points, 800 eV cutoff): 84 s on 4 vCPUs (AMD EPYC).", "r²SCAN single point (12 atoms, 384 k-points): 53 s on 4 vCPUs (AMD EPYC).", "Together these used 21 vCPU-minutes."]}}